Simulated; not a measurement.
{"property": "formation energy and charge levels of a defect in a 2D semiconductor or insulator", "host": "monolayer WS₂ (2H) under 2% biaxial compression", "formula": "WS2", "defect": "N on a site of S", "symbol": "N_S", "series": ["Atoms on a site of S, in monolayer WS₂ under 2% biaxial compression, with what is put in changing", "N_S in monolayer WS₂, with the biaxial strain changing"], "method": "Plane-wave PAW DFT in our DFT code, on a free-standing monolayer that repeats only in its plane, with no symmetry and no vibrations. r²SCAN+rVV10 made 56 rough relaxations in a cell of 48 sites at one k-point, from different sites, remade bonds, random moves and net spins, and from the lowest neutral shapes among 120 relaxations in the learned potential PET-MAD and in another. r²SCAN+rVV10 relaxed the lowest few at each charge in the main cell of 108 sites at Γ, and HSE06, which has no dispersion here, relaxed the lowest few of those, and each charge's shape at the next. r²SCAN+rVV10 also tried HSE06's lowest. rev-vdW-DF2 relaxed only r²SCAN+rVV10's lowest, or failing that HSE06's. Each of these three functionals has its own lattice, which is strained and held. Forces were brought under 0.025 eV/Å. The charges from −2 to +2 were tried. The screened hybrid is a single point on HSE06's structure. It is r²SCAN with a share of exact exchange that follows the sheet's calculated screening, from 7% at short range to 100% at long range. Spin–orbit coupling is only in the values that name it, which are single points with any moment along the normal. Each listed charge's lowest state in the main cell was tested by our DFT code's search for lower electronic states. A charged cell is corrected to a lone defect by our own form of the dielectric-slab correction (after Komsa and others, Phys. Rev. X 4, 031044), with r²SCAN+rVV10's static polarisabilities and the far atoms' potentials.", "lab_check_and_known_error": "This kind missed its lab check for levels, sites and ionisation energies, and passed it for the type of doping. The levels were measured by tunnelling in Mo and W dichalcogenides on substrates, while these sheets are free, and are themselves uncertain by 0.1 to 0.35 eV. With spin–orbit shifts added, HSE06's one-electron levels missed 21 measured depths by 0.30 eV on average (14% of the gap, against a mark of 10%), mostly by being shallower, and ordered 87% of clearly different pairs rightly. Its charge transition levels missed 12 by 0.29 eV (15%), the screened hybrid's by 0.27 (14%), and both ordered only 55% rightly. HSE06 had the measured type of doping in 24 of 26 cases, and the site, shape or spin in 10 of 14, some of them measured on thicker crystals, and two hosts' ionisation energies missed by 3% on average. Before doubtful measurements were set aside those were 25 of 29, 10 of 15 and, for three hosts, 6%. No formation energy was checked against a measurement. In r²SCAN+rVV10, and mostly in Mo and W dichalcogenides, a cell about twice as large moved formation energies and levels by 0.02 eV on average (under 1% of the mean energy or gap), though a shallow carrier's can move by 0.2. In that functional VASP repeated 49 formation energies to 0.02 eV on average (0.7% of their mean size), and 99 levels to under 0.01 eV (0.3% of the gap). In 59 cases from across this kind, a search with three times the starts found an HSE06 state that was over 0.1 eV lower (4% of a typical gap) at 10 of 195 charges, by up to 0.85 eV, though at none in a Mo or W dichalcogenide.", "definitions": "A defect counts as named while its guests stay near their sites and no other atom leaves its own by most of a bond. Other defects of the same atoms, such as swaps, weren't searched in full. Charge transition levels are thermodynamic, between the lowest shapes and spins found at each charge, and include the weakly screened energy of charging a sheet in vacuum. Of the band gaps, only the screened hybrid's and G₀W₀'s have that energy too, so a level just beyond another method's edge (a negative depth) can be inside a free sheet's gap. The screened hybrid's depths can be a few tenths of an eV too large, as its gap is mostly wider than G₀W₀'s and lacks spin–orbit coupling. A substrate or a dielectric would narrow the gap, and make donors and acceptors shallower. A carrier spreads over the cell if its mean weight on the outer half of the atoms is over 60% of that on all. A charge that is only such a carrier isn't counted, and a method that doesn't hold a charge has no value for its levels. A defect that is positive at mid-gap acts as a donor, and one that is negative as an acceptor, while a neutral one may still be a deep trap. There two charges are given where a level lies within 0.1 eV, and a neutral defect's spread carrier counts as given up. The screening length is 2π times the in-plane polarisability. One-electron levels are Kohn–Sham eigenvalues above that method's valence band, aligned by the far atoms with no charge correction. They're among the ten bands on either side of the last filled one, less those that spread over the cell. Without spin or spin–orbit coupling each holds two electrons. HSE06's solid reservoirs have r²SCAN+rVV10's cells, which are scaled to its own minimum unless they hold layers, chains or molecules. In a limit that is rich in one of the host's elements, the monolayer sets the other's, and no further compound is considered. A method in which the monolayer is unstable against its elements has no such limits. Heights count from the bent sheet, and nearest atoms are in Å from the defect's middle, with z along the normal. Moments are Hirshfeld's. A small v is a vacancy.", "notes": ["At the charge +2, r²SCAN+rVV10 didn't hold a further hole at the defect.", "At the charge -2, r²SCAN+rVV10 didn't hold a further electron at the defect.", "In the screened hybrid the charge +1 is stable over less than 0.15 eV, which is within the method's error."], "host_values": {"lattice_constants_Å": {"HSE06": [3.096], "r²SCAN+rVV10": [3.107], "rev-vdW-DF2": [3.11]}, "bonds_in_HSE06_Å": {"W–S": [2.39]}, "band_gap_eV": {"HSE06": 2.55, "screened hybrid": 3.12, "r²SCAN+rVV10": 2.11, "rev-vdW-DF2": 1.87, "r²SCAN+rVV10 with spin–orbit coupling": 1.76}, "valence_band_from_the_vacuum_eV": {"HSE06": -6.03, "screened hybrid": -6.36, "r²SCAN+rVV10": -5.87, "rev-vdW-DF2": -5.84, "r²SCAN+rVV10 with spin–orbit coupling": -5.65}, "static_screening_length_in_r²SCAN+rVV10_Å": 36.9, "formation_energy_eV_per_formula_unit": {"HSE06": -2.7, "r²SCAN+rVV10": -2.5, "rev-vdW-DF2": -2.45}}, "formation_energy_when_neutral_eV": {"from N₂ gas and α-S": {"HSE06": 1.93, "r²SCAN+rVV10": 1.54, "rev-vdW-DF2": 1.51}, "on the two limits": "They are lower bounds, since a guest's own compounds with the host's elements may form first, which can raise them by several eV.", "W-rich, with N from N₂ gas": {"HSE06": 0.58, "r²SCAN+rVV10": 0.29, "rev-vdW-DF2": 0.28}, "S-rich, with N from N₂ gas": {"HSE06": 1.93, "r²SCAN+rVV10": 1.54, "rev-vdW-DF2": 1.51}}, "charge_with_the_Fermi_level_at_mid_gap": {"HSE06": "-1", "screened hybrid": "-1", "r²SCAN+rVV10": "-1", "rev-vdW-DF2": "-1"}, "charges_stable_within_the_gap": {"HSE06": [0, -1], "screened hybrid": [1, 0, -1]}, "charge_transition_levels": [{"transition": "(+1/0)", "caution": "Some of these results are doubtful; see the notes after them.", "from_the_vacuum_eV": {"HSE06": -6.35, "screened hybrid": -6.34, "r²SCAN+rVV10": -6.23, "rev-vdW-DF2": -6.23}, "above_the_valence_band_eV": {"HSE06": -0.32, "screened hybrid": 0.02, "r²SCAN+rVV10": -0.36, "rev-vdW-DF2": -0.39}, "below_the_conduction_band_eV": {"HSE06": 2.87, "screened hybrid": 3.1, "r²SCAN+rVV10": 2.47, "rev-vdW-DF2": 2.26}, "notes_on_the_results": {"caution": ["At the charge +1 the carrier is lower when spread over the cell in HSE06, where a higher state that holds it is counted."]}}, {"transition": "(0/-1)", "from_the_vacuum_eV": {"HSE06": -5.11, "screened hybrid": -5.12, "r²SCAN+rVV10": -5.09, "rev-vdW-DF2": -5.14, "r²SCAN+rVV10 with spin–orbit coupling": -5.08}, "above_the_valence_band_eV": {"HSE06": 0.92, "screened hybrid": 1.24, "r²SCAN+rVV10": 0.78, "rev-vdW-DF2": 0.7, "r²SCAN+rVV10 with spin–orbit coupling": 0.58}, "below_the_conduction_band_eV": {"HSE06": 1.63, "screened hybrid": 1.89, "r²SCAN+rVV10": 1.33, "rev-vdW-DF2": 1.17, "r²SCAN+rVV10 with spin–orbit coupling": 1.19}}], "agreement_of_the_methods": "HSE06, r²SCAN+rVV10 and rev-vdW-DF2 agree on the sign of the formation energy from the elements, and span 0.42 eV, or 22% of the largest. HSE06, screened hybrid, r²SCAN+rVV10 and rev-vdW-DF2 agree on its charge at mid-gap. From the vacuum, the 4 functionals' (+1/0) levels span 0.12 eV, or 5% of HSE06's gap. From the vacuum, the 4 functionals' (0/-1) levels span 0.05 eV, or 2% of HSE06's gap.", "states": [{"charge": 1, "method": "HSE06", "net_spin_μB": 0, "structure": "One N lies 0.67 Å inwards from a site of S, with 3 W at 1.96 Å.", "Bader_charges_e": ["N -1.23"], "one_electron_levels_in_the_gap_eV": {"HSE06": ["0.29: empty, 47% on W, 36% on S, 17% on N"]}, "charge_correction_eV": 0.8, "nearest_atoms": ["N 0.00 0.00 0.85", "W 1.49 0.86 -0.09", "W 0.00 -1.72 -0.09", "W -1.49 0.86 -0.09", "S 0.00 0.00 -1.81", "S -1.52 2.65 1.52", "S -3.05 -0.01 1.52", "S 1.53 -2.64 1.52", "S 3.05 -0.01 1.52", "S 1.52 2.65 1.52", "S -1.53 -2.64 1.52"]}, {"charge": 0, "method": "HSE06", "net_spin_μB": 1, "structure": "One N lies 0.62 Å inwards from a site of S, with 3 W at 1.99 Å.", "largest_moments_μB": ["N 0.35"], "Bader_charges_e": ["N -1.22"], "one_electron_levels_in_the_gap_eV": {"HSE06": ["0.75: down, empty, 40% on W, 35% on S, 25% on N"], "r²SCAN+rVV10 with spin–orbit coupling": ["0.20: empty"]}, "nearest_atoms": ["N 0.00 0.00 0.89", "W 1.49 0.86 -0.10", "W 0.00 -1.72 -0.10", "W -1.49 0.86 -0.10", "S 0.00 0.00 -1.80", "S -3.04 0.00 1.52", "S -1.52 2.63 1.52", "S 1.52 -2.63 1.52", "S 3.04 0.00 1.52", "S 1.52 2.63 1.52", "S -1.52 -2.63 1.52", "W 3.10 -1.79 -0.05", "W 0.00 3.57 -0.05", "W -3.10 -1.79 -0.05"]}, {"charge": -1, "method": "HSE06", "net_spin_μB": 0, "structure": "One N lies 0.56 Å inwards from a site of S, with 3 W at 2.00 Å.", "Bader_charges_e": ["N -1.30"], "one_electron_levels_in_the_gap_eV": {"HSE06": ["0.33: filled, 44% on W, 34% on S, 21% on N"], "r²SCAN+rVV10 with spin–orbit coupling": ["0.19 (×2): filled"]}, "charge_correction_eV": 0.83, "nearest_atoms": ["N 0.00 0.00 0.95", "W 1.47 0.85 -0.11", "W 0.00 -1.70 -0.11", "W -1.47 0.85 -0.11", "S 0.00 0.00 -1.81", "S -1.52 2.61 1.52", "S 1.50 -2.62 1.52", "S 3.02 0.01 1.52", "S 1.52 2.61 1.52", "S -3.02 0.01 1.52", "S -1.50 -2.62 1.52"]}], "run_times": ["r²SCAN+rVV10 single point in our DFT code (48 atoms): 15 s on 4 vCPUs (AMD EPYC).", "r²SCAN+rVV10 rough relaxations of the search, up to eight in turn, in our DFT code, 14 runs (48 atoms): 25 to 2,606 s each on 4 vCPUs (AMD EPYC, Intel Xeon).", "relaxations with a learned potential, and not DFT (48 atoms): 4 s on one shared H100.", "relaxations with the learned potential PET-MAD, and not DFT (48 atoms): 98 s on 16 vCPUs (AMD EPYC).", "r²SCAN+rVV10 single point in our DFT code, 5 runs (108 atoms): 45 to 169 s each on 16 vCPUs (AMD EPYC, AMD EPYC 9755, Intel Xeon).", "r²SCAN+rVV10 relaxation in our DFT code, 5 runs (108 atoms): 74 to 356 s each on 16 vCPUs (AMD EPYC 9755, Intel Xeon).", "HSE06 single point in our DFT code (108 atoms): 150 s on 16 vCPUs (AMD EPYC).", "HSE06 relaxation in our DFT code, 4 runs (108 atoms): 17 to 25 s each on one H100.", "HSE06 search for a lower electronic state in our DFT code, 3 runs (108 atoms): 32 to 53 s each on one H100.", "r²SCAN+rVV10 search for a lower electronic state in our DFT code, 3 runs (108 atoms): 114 to 435 s each on 16 vCPUs (AMD EPYC, Intel Xeon).", "screened hybrid single point in our DFT code (108 atoms): 30 s on one H100.", "screened hybrid single point with a search for a lower electronic state in our DFT code, 3 runs (108 atoms): 39 to 80 s each on one H100.", "rev-vdW-DF2 single point in our DFT code (108 atoms): 76 s on 16 vCPUs (Intel Xeon).", "rev-vdW-DF2 relaxation with a search for a lower electronic state in our DFT code, 3 runs (108 atoms): 111 to 315 s each on 16 vCPUs (Intel Xeon).", "r²SCAN+rVV10 spin–orbit single point in our DFT code (108 atoms): 12 s on one H100.", "r²SCAN+rVV10 spin–orbit single point with a search for a lower electronic state in our DFT code, 3 runs (108 atoms): 18 to 29 s each on one H100."]}